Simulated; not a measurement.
{"formula": "BiSc6Se5", "space_group": "C2/m", "property": "Bader charges", "method": {"name": "r²SCAN, with Bader's analysis of the density", "program": "our DFT code", "known_error": "In our tests on over 100 crystals, our DFT code's and VASP's mean charges of an element differed by 0.01 e in the median, and by about 0.3 e at most, in perchlorates, where our DFT code's match a calculation with all the electrons."}, "notes": ["Sites are numbered by element in the order of the structure's list, and are given only where an element's atoms differ by 0.05 e or more.", "A Bader charge is not an oxidation state: in a salt it's usually smaller, and in an alloy it also counts how the atoms share the space.", "Our own script averages the atoms' charges, and gives any maximum of the density on a bond between two like atoms of a non-metal or metalloid to those atoms.", "Electrons between the atoms, as in an electride, count as an atom's unless the density has a maximum there.", "The values leave out spin–orbit coupling."], "structure": {"cell": {"a": 6.793, "b": 11.778, "c": 6.828, "beta": 109.52}, "sites": [["Bi", "2a", 0, 0, 0], ["Sc", "4i", 0.2628, 0, 0.7393], ["Sc", "8j", 0.2362, 0.3267, 0.735], ["Se", "2d", 0, 0.5, 0.5], ["Se", "4g", 0, 0.3319, 0], ["Se", "4h", 0, 0.161, 0.5]], "relaxed_in": "r²SCAN", "starting_structure": "a calculated one from the Alexandria database"}, "values": {"mean_charges_e": {"Bi": -1.56, "Sc": 1.57, "Se": -1.58}, "charges_of_unlike_sites_e": {"Se1": -1.63, "Se2": -1.52, "Se3": -1.6}, "mean_basin_volumes_Å3": {"Bi": 37.1, "Sc": 11.8, "Se": 29.9}}, "ground_state": {"method": "r²SCAN", "program": "our DFT code", "energy_above_hull_meV_per_atom": 54, "magnetic_order": "none"}, "run_times": {"this_property": ["Our DFT code, r²SCAN single point with Bader charges (12 atoms, 360 k-points): 20 s on 16 vCPUs (AMD EPYC)."]}}